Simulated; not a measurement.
{"formula": "La3IrSi3", "space_group": "C2/m", "property": "Bader charges", "method": {"name": "r²SCAN, with Bader's analysis of the density", "program": "our DFT code", "known_error": "In our tests on over 100 crystals, our DFT code's and VASP's mean charges of an element differed by 0.01 e in the median, and by about 0.3 e at most, in perchlorates, where our DFT code's match a calculation with all the electrons."}, "notes": ["Sites are numbered by element in the order of the structure's list, and are given only where an element's atoms differ by 0.05 e or more.", "A Bader charge is not an oxidation state: in a salt it's usually smaller, and in an alloy it also counts how the atoms share the space.", "Our own script averages the atoms' charges, and gives any maximum of the density on a bond between two like atoms of a non-metal or metalloid to those atoms.", "Electrons between the atoms, as in an electride, count as an atom's unless the density has a maximum there.", "The values leave out spin–orbit coupling."], "caution": "The crystal's structure or ground state is in some doubt; see the notes after the results.", "structure": {"cell": {"a": 11.477, "b": 4.34, "c": 14.176, "beta": 109.09}, "sites": [["La", "4i", 0.024, 0, 0.3886], ["La", "4i", 0.1106, 0, 0.9211], ["La", "4i", 0.2446, 0, 0.2288], ["Ir", "4i", 0.2617, 0, 0.6174], ["Si", "4i", 0.3143, 0, 0.4604], ["Si", "4i", 0.4082, 0, 0.9261], ["Si", "4i", 0.4523, 0, 0.766]], "relaxed_in": "r²SCAN", "starting_structure": "a calculated one from the Alexandria database"}, "values": {"mean_charges_e": {"La": 1.32, "Ir": -1.89, "Si": -0.69}, "charges_of_unlike_sites_e": {"La1": 1.44, "La2": 1.2, "La3": 1.33, "Si1": 0.08, "Si2": -1.19, "Si3": -0.97}, "mean_basin_volumes_Å3": {"La": 24.1, "Ir": 26.1, "Si": 22.8}}, "ground_state": {"method": "r²SCAN", "program": "our DFT code", "energy_above_hull_meV_per_atom": 49, "magnetic_order": "antiferromagnetic"}, "notes_on_the_results": {"notes": ["The remaining notes are on the crystal's structure and ground state.", "Only some starts reach its moments, and DFT often gives such a metal moments that the real one lacks, so this one's may not be real.", "Relaxing the crystal in its magnetic order failed or led to another order, so its structure is not its own minimum."]}, "run_times": {"this_property": ["Our DFT code, r²SCAN single point with Bader charges, 2 runs (28 atoms, 144 k-points, spin-polarised): 5.8 to 9.2 min each on 16 vCPUs (AMD EPYC)."]}}